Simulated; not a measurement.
{"formula": "C4H2O4Pb", "space_group": "P2_1/c", "property": "spin–orbit splittings at the band edges", "method": {"name": "r²SCAN with spin–orbit coupling", "program": "dft", "known_error": "In our tests on 11 semiconductors with no atom heavier than tellurium, r²SCAN's split-off energies were typically 5% under the measured ones (in Carrier and Wei, arXiv:cond-mat/0403409), while its gaps are usually too narrow, and its spin splittings have had only one test against measurement (Sakano et al., arXiv:1205.3005)."}, "notes": ["The bands, and so the gap, were made self-consistent with spin–orbit coupling, with no atom moved.", "The crystal has an inversion, which with time reversal keeps every level twofold, so no band's spins are split.", "Coordinates of k are in the reciprocal axes of the conventional cell.", "The remaining notes are on the crystal's structure and ground state.", "The gap in r²SCAN+rVV10 is typically 20 to 30% too narrow, by our tests."], "structure": {"cell": {"a": 9.682, "b": 6.851, "c": 8.215, "beta": 110.54}, "sites": [["Pb", "4e", 0.0885, 0.185, 0.3969], ["H", "4e", 0.4342, 0.7238, 0.493], ["H", "4e", 0.516, 0.5681, 0.7763], ["C", "4e", 0.2022, 0.6356, 0.4053], ["C", "4e", 0.301, 0.0468, 0.259], ["C", "4e", 0.3559, 0.6412, 0.5336], ["C", "4e", 0.4021, 0.557, 0.6903], ["O", "4e", 0.1184, 0.721, 0.8951], ["O", "4e", 0.1643, 0.0081, 0.8006], ["O", "4e", 0.1656, 0.068, 0.1592], ["O", "4e", 0.3456, 0.1073, 0.4131]], "relaxed_in": "r²SCAN+rVV10", "starting_structure": "a measured one from the Crystallography Open Database"}, "values": {"r²SCAN_gap_without_the_coupling_eV": 3.44, "r²SCAN_gap_with_the_coupling_eV": 3.36, "valence_top_at": "zone-boundary point k = (0.5, 0, 0)", "conduction_bottom_at": "zone-boundary point k = (0.5, 0, 0)", "valence_spin_splitting_meV": 0, "valence_spin_splitting_coefficient_α_eV_Å": 0, "conduction_spin_splitting_meV": 0, "conduction_spin_splitting_coefficient_α_eV_Å": 0}, "ground_state": {"method": "r²SCAN+rVV10", "program": "dft", "energy_above_hull_meV_per_atom": 207, "magnetic_order": "none"}, "notes_on_the_results": {"notes": ["Without the coupling, neither edge is a threefold level that lies clear of the other bands, so no split-off energy is given."]}, "run_times": {"this_property": ["r²SCAN single point, 2 runs (44 atoms): 15 s (24 k-points) and 17 s (80 k-points) on 16 vCPUs (AMD EPYC).", "r²SCAN single point with band energies, 2 runs (44 atoms, 24 k-points): 9 s (bands at 5 k-points) and 19 s (bands at 61 k-points) on 16 vCPUs (AMD EPYC).", "r²SCAN+SOC single point with band energies (44 atoms, 24 k-points, with a search for the band edges over many further k-points): 33 s on 16 vCPUs (AMD EPYC).", "Together these used 25 vCPU-minutes."]}}